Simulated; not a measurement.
{"formula": "MgCu2", "space_group": "Fd-3m", "property": "relaxed structure and ground state", "method": {"name": "r²SCAN+D4", "program": "dft", "in_general": "The crystal is relaxed with density functional theory in a plane-wave PAW code, using r²SCAN+D4, with spin. That is r²SCAN, a meta-GGA functional, with the D4 correction for dispersion forces. DFT starts from a learned potential's guess (PET-MAD or PET-OMat) where that lies near the starting structure, and from the starting structure too where the guess goes far. A few collinear magnetic orders are tried wherever a moment survives, and the relaxation keeps the starting symmetry unless such an order lowers it. All this is at 0 K, for perfectly ordered crystals, without zero-point energy, spin–orbit coupling or a Hubbard U. D4 adds an attraction between pairs of atoms, whose strength goes by their elements, their numbers of neighbours and their estimated charges, and a term for triples. For many elements the pairs' strength can change abruptly with the number of neighbours, which put steps of up to 40 meV per atom in the energies of their measured crystals as we scaled the cells. Such steps turned up with Be, Na, Mg, K, Ca, Cr, Mn, Fe, Co, Ni, Rb, Sr, Tc, Ru, Pd, In, Sn, Cs, Ba, Eu, Re, Os, Tl and Pb, though seldom with some of them. Smaller ones, of up to about 7 meV per atom, also turned up with some of the other elements, most often Mo and W."}, "notes": ["The dispersion term of r²SCAN+D4 can change abruptly with an atom's number of neighbours. As we scaled measured crystals' cells, this put steps of up to 29 meV per atom in the energies of some with Mg. We didn't check this crystal or its elements' references for such a step. One could make its cell and energy wrong."], "structure": {"origin_choice": 2, "cell": {"a": 6.931}, "sites": [["Mg", "8a", 0.125, 0.125, 0.125], ["Cu", "16d", 0.5, 0.5, 0.5]], "relaxed_in": "r²SCAN+D4", "starting_structure": "a measured one from the Crystallography Open Database", "before_relaxation": {"space_group": "Fd-3m", "origin_choice": 2, "cell": {"a": 7.021}, "sites": [["Mg", "8a", 0.125, 0.125, 0.125], ["Cu", "16d", 0.5, 0.5, 0.5]]}}, "values": {"volume_Å3_per_atom": 13.87, "density_g_per_cm3": 6.04, "formation_energy_eV_per_atom": -0.102, "band_gap_eV": 0.0, "magnetic_order": "none"}, "measured": ["Measured at an unlisted temperature: a = 7.021 Å (Zeitschrift für Metallkunde 43, 396, 1952; COD 1524810). The relaxed volume is 3.8% smaller."], "notes_on_the_results": {"notes": ["Relaxed MgCu₂: space group Fd-3m, 6 atoms in the primitive cell, 13.87 Å³ per atom, 6.04 g/cm³", "Neighbours: Mg has 12 Cu at 2.87 Å and 4 Mg at 3.00 Å. Cu has 6 Cu at 2.45 Å and 6 Mg at 2.87 Å [icosahedron].", "Formation energy: −0.102 eV per atom, from hcp Mg (space group P6_3/mmc) and fcc Cu (space group Fm-3m).", "Magnetism: no moments. No lower state came from starting with parallel spins.", "Band gap (r²SCAN+D4): none, so it is a metal. The density of states at the Fermi level, averaged over about 0.1 eV, is 0.39 per eV per atom."]}, "run_times": {"this_calculation": ["r²SCAN+D4 single point, 5 runs (6 atoms): from 4 s (7×7×7 k-mesh, light settings) to 20 s (7×7×7 k-mesh, spin-polarised, light settings) on 4 vCPUs (AMD EPYC), summing to 51 s.", "r²SCAN+D4 relaxation (6 atoms, 432 k-points, 4 steps): 18 s on 4 vCPUs (AMD EPYC).", "r²SCAN+D4 single point with band energies (6 atoms, 8×8×8 k-mesh, bands at 108 k-points): 14 s on 4 vCPUs (AMD EPYC).", "Together these used 5.5 vCPU-minutes."]}}